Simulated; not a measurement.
{"formula": "CaYPd4In2", "space_group": "P-6m2", "property": "plasma frequency and Fermi velocity", "method": {"name": "r²SCAN", "program": "The DFT code and BoltzTraP2 26.3.1", "known_error": "In our tests on 28 metals, its plasma frequencies missed the measured ones by 13% in the median and were mostly too high, most of all in the magnets Fe and FeSn, at 1.7 and 2.6 times the measured."}, "notes": ["BoltzTraP2 interpolated the bands from 264 irreducible k-points. The sums over the Fermi surface are at 300 K, without spin–orbit coupling. The plasma frequency is Drude's, unscreened. All electrons are taken to have one mean free path λ, which isn't calculated. Correlations that make electrons heavier are left out."], "structure": {"cell": {"a": 4.587, "c": 8.969}, "sites": [["Ca", "1a", 0, 0, 0], ["Y", "1d", "1/3", "2/3", 0.5], ["Pd", "2g", 0, 0, 0.3377], ["Pd", "2h", "1/3", "2/3", 0.1735], ["In", "2i", "2/3", "1/3", 0.2503]], "relaxed_in": "r²SCAN", "starting_structure": "a calculated one from the Open Quantum Materials Database"}, "values": {"plasma_frequency_eV": 5.27, "rms_fermi_velocity_1e5_m_per_s": 6.62, "resistivity_times_mean_free_path_1e-16_ohm_m2": 12.4, "lowest_plasma_frequency_eV": 3.86, "highest_plasma_frequency_eV": 5.85, "resistivity_times_mean_free_path_along_best_axis_1e-16_ohm_m2": 10.3, "resistivity_times_mean_free_path_along_worst_axis_1e-16_ohm_m2": 21.5}, "ground_state": {"method": "r²SCAN", "program": "dft", "energy_above_hull_meV_per_atom": 11, "magnetic_order": "none"}, "notes_on_the_results": {"notes": ["The plasma frequency is 5.85 eV in the ab plane and 3.86 along c, with a root mean square of 5.27. On their own k-mesh, these sums have 0.50 states per eV and atom at the Fermi level.", "The resistivity times λ is 10.3 × 10⁻¹⁶ Ω m² in the ab plane and 21.5 along c, with a harmonic mean of 12.4."]}, "run_times": {"this_property": ["r²SCAN single point with band energies, 2 runs (8 atoms, 405 k-points): 15 s (bands at 56 k-points) and 34 s (bands at 120 k-points) on 4 vCPUs (AMD EPYC).", "r²SCAN single point with band energies, 3 runs (8 atoms, 405 k-points): from 15 s (bands at 264 k-points) to 26 s (bands at 320 k-points) on 16 vCPUs (AMD EPYC), summing to 66 s.", "BoltzTraP2, band interpolation and Boltzmann transport, 3 runs (8 atoms, 5 bands): from 7 s (264 irreducible k-points) to 10 s (120 irreducible k-points) on 4 vCPUs (AMD EPYC), summing to 27 s.", "Together these used 23 vCPU-minutes."]}}